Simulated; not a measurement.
{"formula": "C13H8F2N4S", "space_group": "C2/c", "property": "electric field gradients and quadrupole couplings", "method": {"name": "r²SCAN+rVV10", "program": "dft", "known_error": "In our tests on 74 crystals, 83 quadrupole couplings of various elements lay typically 10% from the measured ones, and within 25% four times in five, though small ones can be far off."}, "notes": ["The gradients are for atoms at rest. Vzz is the tensor's principal value of largest size. A coupling is the size of eQVzz/h, for the isotope's tabulated quadrupole moment Q (Stone, IAEA, INDC(NDS)-0833, 2021). A site's number counts its element's sites in the structure's order.", "Our tests had no ²H, and no ¹⁴N in a molecule. Where water or a CH₃, NH₃ or NH₄ group turns, a measured coupling is an average, and can be far smaller."], "caution": "Some of these results are doubtful; see the notes after them.", "values": {"sites": {"C1": {"Vzz_1e21_V_per_m2": -2.02, "asymmetry": 0.47}, "C2": {"Vzz_1e21_V_per_m2": 2.0, "asymmetry": 0.28}, "C3": {"Vzz_1e21_V_per_m2": 3.17, "asymmetry": 0.97}, "C4": {"Vzz_1e21_V_per_m2": -4.28, "asymmetry": 0.81}, "C5": {"Vzz_1e21_V_per_m2": 2.42, "asymmetry": 0.41}, "C6": {"Vzz_1e21_V_per_m2": 2.63, "asymmetry": 0.23}, "C7": {"Vzz_1e21_V_per_m2": 3.37, "asymmetry": 0.24}, "H1": {"Vzz_1e21_V_per_m2": 2.89, "asymmetry": 0.08, "isotope": "2H", "quadrupole_coupling_size_MHz": 0.199, "highest_NQR_line_MHz": 0.154}, "H2": {"Vzz_1e21_V_per_m2": 2.64, "asymmetry": 0.06, "isotope": "2H", "quadrupole_coupling_size_MHz": 0.183, "highest_NQR_line_MHz": 0.14}, "H3": {"Vzz_1e21_V_per_m2": 2.9, "asymmetry": 0.07, "isotope": "2H", "quadrupole_coupling_size_MHz": 0.201, "highest_NQR_line_MHz": 0.154}, "H4": {"Vzz_1e21_V_per_m2": 2.87, "asymmetry": 0.06, "isotope": "2H", "quadrupole_coupling_size_MHz": 0.199, "highest_NQR_line_MHz": 0.152}, "N1": {"Vzz_1e21_V_per_m2": -6.79, "asymmetry": 0.86, "Vzz_axis": "at 87° to its shortest bond (to N)", "isotope": "14N", "quadrupole_coupling_size_MHz": 3.36, "highest_NQR_line_MHz": 3.24}, "N2": {"Vzz_1e21_V_per_m2": -8.96, "asymmetry": 0.78, "Vzz_axis": "at 70° to its shortest bond (to N)", "isotope": "14N", "quadrupole_coupling_size_MHz": 4.43, "highest_NQR_line_MHz": 4.18}, "S": {"Vzz_1e21_V_per_m2": 22.9, "asymmetry": 0.39, "isotope": "33S", "quadrupole_coupling_size_MHz": 38.3, "highest_NQR_line_MHz": 19.7}, "F": {"Vzz_1e21_V_per_m2": 27.6, "asymmetry": 0.19}}}, "structure": {"cell": {"a": 14.465, "b": 12.467, "c": 6.817, "beta": 92.03}, "sites": [["C", "4e", 0, 0.0034, 0.25], ["C", "8f", 0.0703, 0.3295, 0.9284], ["C", "8f", 0.1029, 0.2488, 0.8087], ["C", "8f", 0.13, 0.4133, 0.9711], ["C", "8f", 0.1914, 0.2499, 0.7364], ["C", "8f", 0.2195, 0.4174, 0.9065], ["C", "8f", 0.2497, 0.3348, 0.7877], ["H", "8f", 0.0019, 0.3281, 0.9873], ["H", "8f", 0.1798, 0.1633, 0.2619], ["H", "8f", 0.214, 0.1848, 0.6448], ["H", "8f", 0.2352, 0.0166, 0.052], ["N", "8f", 0.0459, 0.1581, 0.7651], ["N", "8f", 0.0769, 0.0595, 0.775], ["S", "4e", 0, 0.1388, 0.25], ["F", "8f", 0.0983, 0.4941, 0.0808]], "relaxed_in": "r²SCAN+rVV10", "starting_structure": "a measured one from the Crystallography Open Database"}, "ground_state": {"method": "r²SCAN+rVV10", "program": "dft", "energy_above_hull_meV_per_atom": 404, "magnetic_order": "none"}, "notes_on_the_results": {"notes": ["By Löwdin's projections, N1's p orbital along the axis of Vzz holds 1.40 electrons, and the two across it 1.10 each on average; N2's p orbital along the axis of Vzz holds 1.53 electrons, and the two across it 1.09 each on average. These counts move charge from anions to cations, so they compare only between sites with like neighbours, and to about 0.03 electron. In our tests such counts followed large changes of a gradient, but not always those of about 10%.", "Where the asymmetry is near 1, Vzz's sign and axis say little.", "The remaining notes are on the crystal's structure and ground state.", "In our tests on crystals of molecules, so narrow a gap in r²SCAN+rVV10 was typically 25 to 40% narrower than HSE06's, which may itself be too narrow."]}, "run_times": {"this_property": ["r²SCAN+rVV10 single point with electric field gradients (56 atoms, 64 k-points): 21 s on 16 vCPUs (AMD EPYC).", "r²SCAN+rVV10 single point (56 atoms, 64 k-points): 26 s on 16 vCPUs (AMD EPYC).", "Together these used 13 vCPU-minutes."]}}